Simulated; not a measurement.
{"formula": "Ca5Pd6Sn", "space_group": "Immm", "property": "orbital make-up of the electronic states", "method": {"name": "r²SCAN, with Löwdin's projections of the states", "program": "our DFT code", "known_error": "In our tests on 61 crystals, our DFT code and VASP agreed within 0.05 eV on a centre and 1 point on a share nine times in ten, but another choice of orbitals often changes a share by 10 to 60% of itself, and typically moves a centre by 0.1 eV, or by 0.3 for an early metal's d and 0.7 for a metal's p."}, "notes": ["Our DFT code projects the states on free atoms' orbitals, made orthogonal by Löwdin's method, and our own script averages over energy, so counts and shares are approximate.", "A shell's centre is the mean energy of the middle 80% of its filled states, over all its element's atoms, and its marks are the means around their 10% and 90% points. Its count includes its share of the bonds, so a formally empty shell has one too.", "Energies are from the Fermi level, and states are counted down to −12 eV, or −17 for Sn 5s and Sn 5p. A shell may have gaps between its marks, so its centre is a mean and needn't be a level. Weight in a distant band can pull a mark far out, and the centre too.", "Densities of states are of both spins, and are converged to about 5%, except beside narrow peaks and in dips. Those at the Fermi level are averaged over about 0.1 eV, so beside a steep edge they take in its tail.", "The rest of the states lies in shells that aren't named, such as most elements' outer s, or in no orbital, as between the atoms. Most metals' empty p shells aren't projected on, so their neighbours' counts and shares take in part of that weight.", "The empty d shell of Ca is projected on for the shares, and not for the counts.", "The d shell of Ca is wide enough to take in part of the neighbours' states, so its weight at the Fermi level can be too high.", "These states are calculated without spin–orbit coupling, which would split Sn 5p."], "values": {"filled_shells": {"Pd 4d": {"electrons_per_atom": 9.6, "centre_eV": -2.88, "lower_mark_eV": -3.7, "upper_mark_eV": -2.0}, "Sn 5s": {"electrons_per_atom": 1.5, "centre_eV": -7.75, "lower_mark_eV": -8.7, "upper_mark_eV": -1.6}, "Sn 5p": {"electrons_per_atom": 3.1, "centre_eV": -3.23, "lower_mark_eV": -4.8, "upper_mark_eV": -0.5}}, "states_at_the_fermi_level_per_eV_per_atom": 0.37, "mean_states_per_eV_per_atom_in_ranges_from_the_fermi_level": {"−1.5 to 0 eV": 0.38, "−0.3 to 0 eV": 0.4, "0 to 0.3 eV": 0.41, "0 to 1.5 eV": 0.45}, "shares_at_the_fermi_level_percent": {"Ca 3d": 30, "Pd 4d": 20, "Sn 5p": 13, "Sn 5s": 3, "the rest": 34}, "states_at_the_fermi_level_per_eV_per_atom_of_its_element": {"Ca 3d": 0.27, "Pd 4d": 0.15, "Sn 5s": 0.13, "Sn 5p": 0.57}}, "structure": {"cell": {"a": 4.923, "b": 6.874, "c": 14.708}, "sites": [["Ca", "2a", 0, 0, 0], ["Ca", "4i", 0, 0, 0.3321], ["Ca", "4j", 0.5, 0, 0.1663], ["Pd", "4h", 0, 0.2257, 0.5], ["Pd", "8l", 0, 0.2651, 0.1562], ["Sn", "2d", 0.5, 0, 0.5]], "relaxed_in": "r²SCAN", "starting_structure": "a calculated one from the Alexandria database"}, "ground_state": {"method": "r²SCAN", "program": "our DFT code", "energy_above_hull_meV_per_atom": 85, "magnetic_order": "none"}, "notes_on_the_results": {"notes": ["Within 1.5 eV of the Fermi level the density of states, per eV and atom and averaged over about 0.1 eV, is highest (0.53) at +1.45 eV. Within 1.5 eV of the Fermi level it is lowest (0.28) at the lower end of that range."]}, "run_times": {"this_property": ["Our DFT code, r²SCAN single point with density of states, 2 runs (12 atoms, 8×8×8 k-mesh, 14×14×14 k-mesh for the density of states): 75 to 85 s each on 16 vCPUs (Intel Xeon).", "Of these, the runs added for the analysis of the shells (methods run: r²SCAN) used 20 vCPU-minutes.", "Of these, the runs added for the analysis of the Fermi level (methods run: r²SCAN) used 23 vCPU-minutes.", "A calculation may also rest on runs that weren't added for it."]}}